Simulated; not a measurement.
{"formula": "ScZr2Ga2", "space_group": "P4/mbm", "property": "relaxed structure and formation energy", "method": {"name": "r²SCAN", "program": "dft", "known_error": "On alloys and other crystals with few anions or none in our tests, it missed measured formation enthalpies by 0.05 eV per atom and volumes by 1.5% on average. Its competing phases and elements may have used any of our builds. Put on one zero, their energies agreed within 0.13 meV per atom in nine of ten, but about one magnetic run in fifty ended in another state."}, "notes": ["A learned potential took the relaxation's first steps, and DFT finished it. No distortion of lower symmetry was looked for, except any that an order of spins or orbitals brings, so the crystal may be unstable against one.", "The hull is built from a list of measured and predicted phases of these elements, in the same method. Most of those were relaxed by a learned potential and then loosely by DFT, which in a few left the potential's cell as it was.", "In our tests the cohesive energies of 22 transition metals missed by 0.4 eV per atom on average, and a compound carries its elements' errors in proportion.", "The states at the Fermi level are averaged over about 0.1 eV.", "The formation energy is relative to hcp Sc (ferromagnetic in r²SCAN, unlike the real metal; the moments lower that metal by about 40 meV per Sc atom), ω-Zr (lower in r²SCAN than its usual form) and α-Ga.", "Our list of phases has no other structure of this formula, so none was compared."], "caution": "Some of these results are doubtful; see the notes after them.", "structure": {"cell": {"a": 7.249, "c": 3.811}, "sites": [["Sc", "2a", 0, 0, 0], ["Zr", "4h", 0.175, 0.675, 0.5], ["Ga", "4g", 0.3764, 0.8764, 0]], "relaxed_in": "r²SCAN", "before_relaxation": {"source": "a calculated one from the Alexandria database", "space_group": "P4/mbm", "cell": {"a": 7.268, "c": 3.825}, "sites": [["Sc", "2a", 0, 0, 0], ["Zr", "4h", 0.1742, 0.6742, 0.5], ["Ga", "4g", 0.3752, 0.8752, 0]]}}, "values": {"formation_energy_eV_per_atom": -0.618, "energy_above_hull_meV_per_atom": 9, "cohesive_energy_eV_per_atom": 4.84, "band_gap_eV": 0.0, "states_at_fermi_level_per_eV_per_atom": 0.8, "unenhanced_sommerfeld_coefficient_mJ_per_K2_per_mol_of_atoms": 1.89, "density_g_per_cm3": 6.08, "volume_Å3_per_atom": 20.03, "magnetic_order": "ferromagnetic", "kind_of_order_is_decided_in_this_method": true, "net_moment_μB_per_formula_unit": 1.04, "dimensions_of_bonding": 3, "is_polar": false, "nearest_neighbours_Å": {"Ga–Ga": 2.53, "Zr–Ga": 2.81, "Sc–Ga": 2.87}, "neighbours": {"Sc": "4 Ga at 2.87 Å and 8 Zr at 3.28 Å [distorted cuboctahedron]", "Zr": "6 Ga (2 at 2.81 and 4 at 2.91 Å), 4 Sc at 3.28 Å and 7 Zr (1 at 3.59, 4 at 3.78 and 2 at 3.81 Å)", "Ga": "1 Ga at 2.53 Å, 6 Zr (2 at 2.81 and 4 at 2.91 Å) and 2 Sc at 2.87 Å"}, "shortest_distances_of_other_pairs_Å": {"Sc–Sc": 3.81}, "lowest_mixture_of_other_formulas": [{"formula": "Zr3Ga2", "space_group": "P4/mbm", "share_of_atoms": 0.667, "formation_energy_eV_per_atom": -0.619, "structure_is_from": "the Materials Project"}, {"formula": "Sc3Ga2", "space_group": "I4/mcm", "share_of_atoms": 0.333, "formation_energy_eV_per_atom": -0.643, "structure_is_from": "the Materials Project"}], "energy_above_that_mixture_meV_per_atom": 9}, "notes_on_the_results": {"notes": ["The relaxed crystal is itself among the listed phases, one from Alexandria.", "DFT often gives a metal weak moments that the real one lacks, so this one's may not be real."]}, "run_times": {"relaxation_and_ground_state": ["The learned potential PET-MAD, first guess at the structure, which DFT may not use (10 atoms): 18 s on 4 vCPUs (AMD EPYC).", "r²SCAN single point, 3 runs (spin-polarised): from 9 s (10 atoms, 48 k-points) to 96 s (20 atoms, 250 k-points) on 4 vCPUs, summing to 3.1 min.", "r²SCAN single point (10 atoms, 448 k-points, spin-polarised): 16 s on 16 vCPUs (AMD EPYC).", "r²SCAN relaxation (10 atoms, 180 k-points, spin-polarised, 5 steps): 30 s on 4 vCPUs (Intel Xeon 6975P-C).", "r²SCAN relaxation (20 atoms, 250 k-points, spin-polarised, 5 steps): 2.0 min on 16 vCPUs (AMD EPYC).", "r²SCAN single point, 9 runs (10 atoms, light settings): from 9 s (216 k-points) to 61 s (216 k-points, spin-polarised) on 4 vCPUs (AMD EPYC), summing to 4.6 min.", "r²SCAN single point, 11 runs (spin-polarised, light settings): from 11 s (20 atoms, 108 k-points) to 44 s (10 atoms, 216 k-points) on 16 vCPUs (AMD EPYC), summing to 4.1 min.", "r²SCAN single point with band energies (10 atoms, 500 k-points, bands at 138 k-points, spin-polarised): 67 s on 4 vCPUs (Intel Xeon 6975P-C).", "Together these used 2.4 vCPU-hours."]}}